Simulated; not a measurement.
{"formula": "Ni7(PO4)6", "space_group": "C2/m", "property": "Bader charges", "method": {"name": "r²SCAN+U (U = 2.4 eV on Ni), with Bader's analysis of the density", "program": "our DFT code", "known_error": "In our tests on over 100 crystals, our DFT code's and VASP's mean charges of an element differed by 0.01 e in the median, and by about 0.3 e at most, in perchlorates, where our DFT code's match a calculation with all the electrons."}, "notes": ["Sites are numbered by element in the order of the structure's list, and are given only where an element's atoms differ by 0.05 e or more.", "A Bader charge is not an oxidation state: in a salt it's usually smaller, and in an alloy it also counts how the atoms share the space.", "Our own script averages the atoms' charges, and gives any maximum of the density on a bond between two like atoms of a non-metal or metalloid to those atoms.", "The remaining notes are on the crystal's structure and ground state.", "In our tests on oxides of divalent Mn or Ni, the gap in r²SCAN with a U was mostly too narrow, by up to 1.8 eV.", "r²SCAN+U can choose the wrong magnetic order, or give one to a crystal that really has none."], "caution": "The crystal's structure or ground state is in some doubt; see the notes after the results.", "values": {"mean_charges_e": {"Ni": 1.49, "P": 3.86, "O": -1.4}, "charges_of_unlike_sites_e": {"Ni1": 1.51, "Ni2": 1.42, "Ni3": 1.52, "O1": -1.45, "O2": -1.4, "O3": -1.32, "O4": -1.34, "O5": -1.47, "O6": -1.44, "O7": -1.39}, "mean_basin_volumes_Å3": {"Ni": 8.3, "P": 2.9, "O": 14.0}}, "structure": {"cell": {"a": 10.421, "b": 13.744, "c": 6.516, "beta": 103.44}, "sites": [["Ni", "2a", 0, 0, 0], ["Ni", "4g", 0, 0.3817, 0], ["Ni", "8j", 0.1664, 0.1926, 0.8162], ["P", "4i", 0.2991, 0, 0.0156], ["P", "8j", 0.091, 0.1956, 0.2831], ["O", "4i", 0.1872, 0, 0.124], ["O", "4i", 0.4393, 0, 0.1608], ["O", "8j", 0.0113, 0.1111, 0.7977], ["O", "8j", 0.0136, 0.2813, 0.7705], ["O", "8j", 0.1563, 0.182, 0.5085], ["O", "8j", 0.1908, 0.2088, 0.1433], ["O", "8j", 0.1981, 0.4065, 0.121]], "relaxed_in": "r²SCAN+U (U = 2.4 eV on Ni)", "starting_structure": "a calculated one from the Materials Project"}, "ground_state": {"method": "r²SCAN+U", "program": "our DFT code", "energy_above_hull_meV_per_atom": 94, "magnetic_order": "antiferromagnetic", "kind_of_order_is_decided_in_this_method": false}, "notes_on_the_results": {"notes": ["The basins leave out 9% of the cell, where the density is under 0.001 electrons per bohr³.", "The remaining notes are on the crystal's structure and ground state.", "The magnetic order is undecided, since the lowest states are too close to rank with confidence."]}, "run_times": {"this_property": ["Our DFT code, r²SCAN+U single point with Bader charges (74 atoms, 108 k-points, spin-polarised): 3.3 min on 32 vCPUs (Intel Xeon)."]}}